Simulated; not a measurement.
{"formula": "LiPd2In", "space_group": "I4/mmm", "property": "Bader charges", "method": {"name": "r²SCAN, with Bader's analysis of the density", "program": "our DFT code", "known_error": "In our tests on over 100 crystals, our DFT code's and VASP's mean charges of an element differed by 0.01 e in the median, and by about 0.3 e at most, in perchlorates, where our DFT code's match a calculation with all the electrons."}, "notes": ["A Bader charge is not an oxidation state: in a salt it's usually smaller, and in an alloy it also counts how the atoms share the space.", "Our own script averages the atoms' charges, and gives any maximum of the density on a bond between two like atoms of a non-metal or metalloid to those atoms.", "Electrons between the atoms, as in an electride, count as an atom's unless the density has a maximum there."], "caution": "The crystal's structure or ground state is in some doubt; see the notes after the results.", "structure": {"cell": {"a": 4.18, "c": 7.095}, "sites": [["Li", "2a", 0, 0, 0], ["Pd", "4d", 0, 0.5, 0.25], ["In", "2b", 0, 0, 0.5]], "relaxed_in": "r²SCAN", "starting_structure": "a calculated one from the Open Quantum Materials Database"}, "values": {"mean_charges_e": {"Li": 0.86, "Pd": -0.69, "In": 0.52}, "mean_basin_volumes_Å3": {"Li": 3.2, "Pd": 20.8, "In": 17.1}}, "ground_state": {"method": "r²SCAN", "program": "our DFT code", "energy_above_hull_meV_per_atom": 0, "magnetic_order": "none"}, "notes_on_the_results": {"notes": ["The remaining notes are on the crystal's structure and ground state.", "Learned potentials relaxed some other structures of this formula and put them higher, and DFT didn't calculate them, so one may still be lower."]}, "run_times": {"this_property": ["Our DFT code, r²SCAN single point with Bader charges (4 atoms, 3,456 k-points): 29 s on 4 vCPUs (Intel Xeon)."]}}